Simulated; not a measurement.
{"formula": "RbNi(SeO4)2", "space_group": "R-3", "property": "refractive index and optical absorption", "method": {"name": "r²SCAN+U by independent particles, moved to HSE06's gap, without excitons, local fields, phonons or spin–orbit coupling", "program": "dft", "known_error": "We have no test on magnets, and in our tests on 54 other crystals with direct gaps over 1.2 eV, it missed the refractive index measured below the gap by 3% on average."}, "notes": ["The onsets share the error of HSE06's gap. In our tests on 44 magnetic insulators of 3d metals, HSE06 missed the measured gap, mostly an edge of absorption, by 0.7 eV on average, and was usually too wide.", "The remaining notes are on the crystal's structure and ground state.", "In our tests on oxides, the gap in r²SCAN with a U missed measured ones by 0.5 eV on average, and was about as often too wide as too narrow.", "r²SCAN+U can choose the wrong magnetic order, or give one to a crystal that really has none."], "caution": "Some of these results are doubtful; see the notes after them.", "structure": {"cell": {"a": 4.875, "c": 25.963}, "sites": [["Rb", "3a", 0, 0, 0], ["Ni", "3b", 0, 0, 0.5], ["Se", "6c", 0, 0, 0.2311], ["O", "6c", 0, 0, 0.2935], ["O", "18f", 0.002, 0.3545, 0.1217]], "relaxed_in": "r²SCAN+U (U = 2.4 eV on Ni)", "starting_structure": "a calculated one from the Alexandria database"}, "values": {"refractive_index_at_long_wavelengths": 1.92, "electronic_permittivity": 3.68, "refractive_index_at_589_nm": 2.1, "refractive_index_at_589_nm_by_polarisation": {"across c": 2.1, "along c": 2.09}, "birefringence_at_long_wavelengths": 0.237, "birefringence_at_589_nm": 0.41, "abbe_number": null, "onset_of_direct_absorption_at_1_per_μm_eV": 2.35, "onset_above_band_gap_eV": 0.09, "onset_of_direct_absorption_at_10_per_μm_eV": 2.6, "direct_absorption_at_589_nm_per_μm": 0, "efficiency_of_an_ideal_solar_cell_0.5_μm_thick_by_direct_absorption_percent": 13.2}, "ground_state": {"method": "r²SCAN+U", "program": "dft", "energy_above_hull_meV_per_atom": 60, "magnetic_order": "antiferromagnetic", "kind_of_order_is_decided_in_this_method": false}, "notes_on_the_results": {"notes": ["Every transition is moved up by 1.46 eV, which makes the least direct gap 2.33 eV, as in HSE06. The band gap in HSE06 is 2.26 eV, and without phonons nothing is absorbed between the two.", "The transition across r²SCAN+U's least direct gap is forbidden or nearly so: its Kane energy 2|p|²/m is under 0.01 eV. No transition at that point up to 3.0 eV higher has a mean Kane energy of 1 eV.", "Some polarisation reaches 1 per μm at 2.33 eV, and at 2.60 eV all of them do, a spread of 0.27 eV. By axis, it is first reached at 2.34 eV across c and 2.39 eV along c. In between, the strongest absorption falls back to 0.19 per μm, at 2.52 eV.", "Up to 9 eV, the mean ε₂, smoothed by 0.1 eV, has 6 peaks, of which the lowest in energy and the most prominent are 2.7 at 2.8 eV, 2.2 at 3.8 eV, 1.5 at 5.2 eV and 2.3 at 7.3 eV.", "The mean index rises by 0.4990 from 656 to 486 nm, for an Abbe number of 2.2, which doesn't count, since the crystal absorbs at or near those wavelengths.", "Sunlight (AM1.5G) offers 9.6 mA/cm² above the band gap of 2.26 eV, of which a film 500 nm thick on a mirror, with no reflection at its front, absorbs 7.3 by direct transitions. With only the radiative loss of a perfect absorber with that gap, a film's efficiency would be 13.2%. That is as uncertain as the absorption near the edge.", "The shift exceeds the gap that it corrects, so the strength of the absorption near the edge is uncertain. Where that absorption is strong, the index is uncertain too, even at long wavelengths. In a magnet one shift for all transitions is crude, and those within an ion's own shell, which colour many such crystals, are missing. Its magnetic order, with its orbitals, has less symmetry than the given structure, and so adds to any difference between polarisations. Domains, or warmth, would average that part out.", "The order of its spins splits polarisations that the given structure makes alike, so the spread of the onsets is unsure, and the birefringence may owe something to that order.", "The remaining notes are on the crystal's structure and ground state.", "The magnetic order is undecided, since the lowest states are too close to rank with confidence.", "A distortion to a lower symmetry strains the crystal by up to 2.5% and shifts atoms by up to 0.08 Å, which is averaged out in the structure that is given."]}, "run_times": {"this_property": ["HSE06 single point with band energies (24 atoms, 30 k-points, bands at 10 k-points, spin-polarised): 3.1 min on 16 vCPUs (Intel Xeon).", "r²SCAN+U single point with independent-particle optics (24 atoms, 128 k-points, 192 bands, k·p interpolation between the k-points, spin-polarised): 2.9 min on 16 vCPUs (Intel Xeon).", "r²SCAN+U single point with independent-particle optics (24 atoms, 128 k-points, 1 k-point for the optics, 42 empty bands, spin-polarised): 2.5 min on 16 vCPUs (Intel Xeon).", "Together these used 2.3 vCPU-hours."]}}